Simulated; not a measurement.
{"formula": "Sr3Ni", "space_group": "Pnma", "property": "relaxed structure and formation energy", "method": {"name": "r²SCAN", "program": "dft", "known_error": "On alloys and other crystals with few anions or none in our tests, it missed measured formation enthalpies by 0.05 eV per atom and volumes by 1.5% on average. Its competing phases and elements may have used any of our builds. Put on one zero, their energies agreed within 0.13 meV per atom in nine of ten, but about one magnetic run in fifty ended in another state."}, "notes": ["A learned potential took the relaxation's first steps, and DFT finished it. No distortion of lower symmetry was looked for, except any that an order of spins or orbitals brings, so the crystal may be unstable against one.", "The hull is built from a list of measured and predicted phases of these elements, in the same method. Most of those were relaxed by a learned potential and then loosely by DFT, which in a few left the potential's cell as it was.", "In our tests the cohesive energies of 22 transition metals missed by 0.4 eV per atom on average, and a compound carries its elements' errors in proportion.", "The states at the Fermi level are averaged over about 0.1 eV.", "A label such as Sr1 counts that element's sites, in the structure's order.", "Our list of phases has no other structure of this formula, so none was compared."], "structure": {"cell": {"a": 7.985, "b": 10.729, "c": 7.138}, "sites": [["Sr", "4c", 0.0536, 0.25, 0.1626], ["Sr", "8d", 0.1663, 0.0756, 0.6749], ["Ni", "4c", 0.3797, 0.25, 0.9543]], "relaxed_in": "r²SCAN", "before_relaxation": {"source": "a guess, made by putting other elements into another crystal's structure, and relaxing or resizing it with learned potentials", "space_group": "Pnma", "cell": {"a": 7.961, "b": 10.69, "c": 7.102}, "sites": [["Sr", "4c", 0.0515, 0.25, 0.1632], ["Sr", "8d", 0.1656, 0.0745, 0.6781], ["Ni", "4c", 0.3771, 0.25, 0.957]]}}, "values": {"formation_energy_eV_per_atom": 0.087, "energy_above_hull_meV_per_atom": 107, "cohesive_energy_eV_per_atom": 2.42, "band_gap_eV": 0.0, "states_at_fermi_level_per_eV_per_atom": 0.62, "unenhanced_sommerfeld_coefficient_mJ_per_K2_per_mol_of_atoms": 1.45, "density_g_per_cm3": 3.49, "volume_Å3_per_atom": 38.22, "magnetic_order": "none", "dimensions_of_bonding": 3, "is_polar": false, "nearest_neighbours_Å": {"Sr–Ni": 3.0}, "neighbours": {"Sr1": "2 Ni at 3.00 and 3.07 Å (147° apart)", "Sr2": "3 Ni (1 at 3.10, 1 at 3.22 and 1 at 3.85 Å, the nearest two 103° apart) and 10 Sr at 3.74 to 4.20 Å", "Ni": "8 Sr (6 at 3.00 to 3.22 and 2 at 3.85 Å)"}, "lowest_mixture_of_other_formulas": [{"formula": "Sr", "share_of_atoms": 0.583}, {"formula": "Sr2Ni3", "space_group": "P-3m1", "share_of_atoms": 0.417, "formation_energy_eV_per_atom": -0.048, "structure_is_from": "OQMD"}], "energy_above_that_mixture_meV_per_atom": 107}, "notes_on_the_results": {"notes": ["The formation energy is relative to fcc Sr (ferromagnetic in r²SCAN, unlike the real metal; the moments lower that metal by about 8 meV per Sr atom) and ferromagnetic fcc Ni.", "The relaxed crystal is itself among the listed phases, one built by analogy with a form of Yb₃Ni.", "No lower state came from starting with parallel or opposed spins."]}, "run_times": {"relaxation_and_ground_state": ["The learned potential PET-OMat, first guess at the structure, which DFT may not use (16 atoms): 9 s on 4 vCPUs (AMD EPYC).", "r²SCAN single point, 3 runs (16 atoms): from 26 s (72 k-points, light settings) to 92 s (24 k-points, spin-polarised) on 4 vCPUs (Intel Xeon), summing to 2.6 min.", "r²SCAN single point, 8 runs (spin-polarised, light settings): from 13 s (16 atoms, 72 k-points) to 64 s (32 atoms, 32 k-points) on 16 vCPUs, summing to 5.2 min.", "r²SCAN relaxation, 2 runs (16 atoms): 21 s (72 k-points, 5 steps) and 30 s (150 k-points, 2 steps) on 16 vCPUs (Intel Xeon).", "r²SCAN single point with band energies (16 atoms, 72 k-points, bands at 102 k-points): 79 s on 16 vCPUs (Intel Xeon).", "Together these used 2.1 vCPU-hours."]}}